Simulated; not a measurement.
{"title": "The resistivity that dilute Cl adds to Al3Ti", "method": "Plane-wave PAW DFT in our DFT code, at 570 eV with a Fermi–Dirac smearing of 0.1 eV. In a small cell of 64 sites, r²SCAN relaxed each defect from one or more shaken starts with no symmetry, and the lowest end was searched for lower electronic and magnetic states in each functional but LAK, which is run without spin, and only where r²SCAN finds no moment. A moment that gains under 0.01 eV is dropped. That form, and up to two within 0.2 eV of it, were then relaxed with their symmetry held in a large cell of 256 sites at the crystal's own lattice, which chose between them. The resistivity is that of a lone defect in the infinite metal, to all orders in the large cell's self-consistent potential (on 3×3×3 k-points), and is averaged over its equivalent sites and orientations. One at.% is one defect for each 100 of the crystal's atoms. At the Ti site, a separate search in that small cell began with the guest in holes beside the empty site, or in the place of an unlike neighbour that had moved onto it. A few of its lowest new ends were further starts, and were ranked in the large cell too. One is taken if it's lower by about 0.02 eV or more. At the Ti site, a lower form of another sort, with the guest well off that site or a host atom off its own, is given separately, as a pair. Its gain is from the final runs, while the energies of the next lowest ends are the relaxations', so the two can differ. PBEsol, RPBE and LAK take the same structure, scaled to their own volume of the crystal. It's the cold, dilute limit, with no phonons, clusters or Kondo effect, and with no spin–orbit coupling unless that is named.", "our tests": "In our r²SCAN tests on about ten symmetric defects in six good metals, a denser mesh or a smearing of 0.04 eV changed the resistivity by at most 2%, and a cell of half the size by at most 4% (or 5% for one very weak scatterer). On 28 impurities' places, about twice as many fresh starts of the same kinds found nothing lower by more than about 0.01 eV, but other kinds of start often did. The functionals' spread is no bound on the error. Every guest between the sites also had a separate search, which began with it in a host atom's place. That found a lower form for about one in twelve, all in compounds, and their records give that form or tell of it. About half of all the guests between the sites also had a wider search in VASP, which led to a form lower than ours for about 4% of them, so some of the rest probably have one too. Where H, B, C, N, O, F, P, S, Cl or Ar stands for a host atom, it was also searched from farther off that site. That found a lower form or pair at about one site in five, as their records say. Other guests had that search only in a few roomy hosts. About 600 of the searched sites also had a wider search in VASP, which led to a still lower form or pair at about 4% of them, so some of the rest probably have one too.", "lab check": "This method passed its lab check on elemental metals. The main method differed from the measured residual resistivities of 67 solutes and vacancies, in 12 elemental metals, by 30% on average, where our limit for passing is 35%. The 6 vacancies were off by a factor of 1.6 on average (5 too high), and the 12 solutes in cobalt by a factor of 1.6 on average (11 too low). The worst was a magnetic solute, too low by a factor of 4.9 in r²SCAN, but within a quarter in three other functionals. The main method differed from 6 less certain values, among them Ru's only two, by a factor of 2.3 on average. We found no measurement for Rh, Ir or a compound.", "host": {"formula": "Al3Ti", "structure": "D022", "space group": "I4/mmm (139)", "a, b and c in r²SCAN, Å": [3.827, 3.827, 8.556]}, "defects": [{"defect": "Cl between the sites", "the added resistivity in the dilute limit, in µΩ·cm per at.%, as a mean over directions": {"r²SCAN": 17.2, "PBEsol": 17.3, "RPBE": 17.4, "LAK": 17.1}, "the methods' range, as % of their mean": 2, "that resistivity along each axis, in r²SCAN": {"a": 15.6, "c": 20.5}, "that resistivity from the small cell, in r²SCAN": {"relaxed": 17.4}, "the relaxed defect, in r²SCAN": {"nearest atoms' distances from it, Å (and those of their sites in the perfect crystal)": ["1 Al at 2.10 (1.37)", "2 Ti at 2.28 (2.06)", "2 Al at 2.35 (2.06)"], "largest move of a host atom, Å": 0.73, "swelling of the crystal at a fixed number of sites, Å³, from the stress": 26.6}, "search": {"starts": 4, "of which ended in this form": 2, "next lowest ends, in r²SCAN": [{"eV higher, in the small cell": 0.35, "nearest atoms": {"Al": 4, "Ti": 3}, "shortest distance, Å": 2.3}, {"eV higher, in the small cell": 0.61, "nearest atoms": {"Ti": 1, "Al": 4}, "shortest distance, Å": 2.17}]}, "doubts": ["Some of these results are doubtful; see the notes after them."], "notes_on_the_results": {"doubts": ["A host atom has moved 0.73 Å from its site, so the name says only how the defect began, and the method is less reliable for it."]}}, {"defect": "Cl bound to a vacancy on the Ti site", "the added resistivity in the dilute limit, in µΩ·cm per at.%, as a mean over directions": {"r²SCAN": 42.1, "PBEsol": 41.9, "RPBE": 42.7, "LAK": 42.4}, "the methods' range, as % of their mean": 2, "that resistivity along each axis, in r²SCAN": {"a": 39.0, "c": 48.2}, "that resistivity from the small cell, in r²SCAN": {"relaxed": 41.3, "with the host's atoms left on their sites": 40.7}, "the relaxed defect, in r²SCAN": {"nearest atoms' distances from it, Å (and those of their sites in the perfect crystal)": ["4 Al at 2.44 (2.24)", "4 Al at 2.90 (2.87)"], "largest move of a host atom, Å": 0.2, "distance from the site's middle, Å": 0.97, "swelling of the crystal at a fixed number of sites, Å³, from the stress": 11.2, "Bader charge, e": -1.31, "host atoms' median Bader charges, e": {"Ti": 0.89}}, "search": {"starts": 2, "of which ended in this form": 2}, "notes_on_the_results": {"doubts": ["In r²SCAN it's only metastable, since the same atoms are 0.16 eV lower as a pair: Cl on one of Al's sites, near Al on the Ti site."]}}, {"defect": "Cl on the Al site 2b", "the added resistivity in the dilute limit, in µΩ·cm per at.%, as a mean over directions": {"r²SCAN": 17.5, "PBEsol": 17.4, "RPBE": 18.0, "LAK": 17.6}, "the methods' range, as % of their mean": 3, "that resistivity along each axis, in r²SCAN": {"a": 12.7, "c": 27.1}, "that resistivity from the small cell, in r²SCAN": {"relaxed": 17.6, "with the host's atoms left on their sites": 20.1}, "the relaxed defect, in r²SCAN": {"nearest atoms' distances from it, Å (and those of their sites in the perfect crystal)": ["4 Ti at 2.55 (2.71)", "8 Al at 2.99 (2.87)"], "largest move of a host atom, Å": 0.15, "swelling of the crystal at a fixed number of sites, Å³, from the stress": 2.3, "Bader charge, e": -1.0, "host atoms' median Bader charges, e": {"Ti": 0.89}}, "search": {"starts": 2, "of which ended in this form": 2}}, {"defect": "Cl on the Al site 4d", "the added resistivity in the dilute limit, in µΩ·cm per at.%, as a mean over directions": {"r²SCAN": 13.7, "PBEsol": 13.0, "RPBE": 13.9, "LAK": 14.3}, "the methods' range, as % of their mean": 9, "that resistivity along each axis, in r²SCAN": {"a": 12.1, "c": 16.9}, "that resistivity from the small cell, in r²SCAN": {"relaxed": 15.0, "with the host's atoms left on their sites": 18.3}, "the relaxed defect, in r²SCAN": {"nearest atoms' distances from it, Å (and those of their sites in the perfect crystal)": ["4 Ti at 2.80 (2.87)", "4 Al at 2.85 (2.71)", "4 Al at 3.06 (2.87)"], "largest move of a host atom, Å": 0.19, "swelling of the crystal at a fixed number of sites, Å³, from the stress": 3.4}, "search": {"starts": 2, "of which ended in this form": 2}}], "lower pairs": [{"defect": "Cl on one of Al's sites, near Al on the Ti site", "the added resistivity in the dilute limit, in µΩ·cm per at.%, as a mean over directions": {"r²SCAN": 40.6, "PBEsol": 41.0, "RPBE": 41.5, "LAK": 40.7}, "the methods' range, as % of their mean": 2, "its energy less that of Cl bound to a vacancy on the Ti site, which has the same atoms, eV": {"r²SCAN": -0.16, "PBEsol": -0.15, "RPBE": -0.02}, "that resistivity along each axis, in r²SCAN": {"a": 35.3, "c": 51.2}, "that resistivity from the small cell, in r²SCAN": {"relaxed": 41.8}, "the relaxed defect, in r²SCAN": {"nearest atoms' distances from it, Å (and those of their sites in the perfect crystal)": ["1 Ti at 2.42 (2.52)", "2 Ti at 2.58 (2.71)", "4 Al at 2.92 (2.79)", "1 Al at 3.00 (0.18)"], "largest move of a host atom, Å": 2.82, "distance from the site's middle, Å": 2.89, "its distance from the nearest site, which is Al's, Å": 0.18, "host atoms that moved over 1 Å": ["Al by 2.82 Å, to 0.11 Å from the nearest site, which is Ti's"], "swelling of the crystal at a fixed number of sites, Å³, from the stress": 5.2, "Bader charge, e": -0.98, "host atoms' median Bader charges, e": {"Ti": 0.89}}, "search": {"starts": 3, "of which ended in this form": 1, "next lowest ends, in r²SCAN": [{"eV higher, in the large cell": 0.12, "nearest atoms": {"Al": 8}, "shortest distance, Å": 2.44}]}}], "where it sits": {"about": "Each place's energy over the lowest one's, in eV, with any host atom that it replaces returned to the crystal. Vibrations are left out, and this doesn't say how much dissolves. Those of the lower pairs that have a displaced host atom are left out of all this, and can be the lowest near a bound. The energies depend on the host's chemical potentials, and are given at the two outer bounds, where one of its own point defects costs nothing. A compound that forms a second phase first can stop an eV or more short of either. A functional is left out if those defects lack it, or if in it they would form by themselves. A place that is lowest at both bounds is lowest at any composition, and otherwise these don't settle it.", "at the bound that is rich in Al": {"between the sites": {"r²SCAN": 2.58, "PBEsol": 2.49, "RPBE": 2.58}, "bound to a vacancy on the Ti site": {"r²SCAN": 0.0, "PBEsol": 0.0, "RPBE": 0.0}, "on the Al site 2b": {"r²SCAN": 0.4, "PBEsol": 0.41, "RPBE": 0.54}, "on the Al site 4d": {"r²SCAN": 0.84, "PBEsol": 0.89, "RPBE": 0.95}}, "at the bound that is rich in Ti": {"between the sites": {"r²SCAN": 2.84, "PBEsol": 2.7, "RPBE": 2.63}, "bound to a vacancy on the Ti site": {"r²SCAN": 2.24, "PBEsol": 2.08, "RPBE": 1.86}, "on the Al site 2b": {"r²SCAN": 0.0, "PBEsol": 0.0, "RPBE": 0.0}, "on the Al site 4d": {"r²SCAN": 0.44, "PBEsol": 0.47, "RPBE": 0.4}}, "halfway between those": {"between the sites": {"r²SCAN": 2.51, "PBEsol": 2.38, "RPBE": 2.33}, "bound to a vacancy on the Ti site": {"r²SCAN": 0.92, "PBEsol": 0.83, "RPBE": 0.66}, "on the Al site 2b": {"r²SCAN": 0.0, "PBEsol": 0.0, "RPBE": 0.0}, "on the Al site 4d": {"r²SCAN": 0.44, "PBEsol": 0.47, "RPBE": 0.4}}}, "series": ["The resistivity of Cl between the sites in conductors for wiring", "The resistivity of foreign atoms between the sites of Al3Ti", "The resistivity of Cl in place of an atom in conductors for wiring", "The resistivity of foreign atoms on the Ti site of Al3Ti", "The resistivity of foreign atoms on the Al site 2b of Al3Ti", "The resistivity of foreign atoms on the Al site 4d of Al3Ti", "The resistivity of Cl paired with a vacancy or a displaced atom in conductors for wiring"], "structures, in r²SCAN": {"crystal": {"primitive vectors, Å": [[0.0, -3.8266, 0.0], [-3.8266, 0.0, 0.0], [1.9133, -1.9133, -4.2779]], "atoms, Å": ["Ti 0 0 0", "Al -1.9133 -1.9133 0", "Al -1.9133 -3.8266 -2.139", "Al 0 -1.9133 -2.139"], "supercell, in primitive vectors": [[2, -2, -4], [-3, -1, -2], [1, 3, -2]]}, "Cl between the sites": {"place in the crystal, Å": [-1.913, 0.0, 0.767], "nearest atoms, from there": ["Cl 0 0 0", "Al 0 0 2.099", "Ti 2.112 0 -0.864", "Ti -2.112 0 -0.864", "Al 0 -2.046 -1.164", "Al 0 2.046 -1.164", "Al 0 0 -3.057", "Al -1.97 1.938 1.442", "Al -1.97 -1.938 1.442", "Al 1.97 1.938 1.442", "Al 1.97 -1.938 1.442", "Al 0 -3.778 1.355", "Al 0 3.778 1.355", "Al 1.963 -1.921 -2.971", "Al 1.963 1.921 -2.971", "Al -1.963 1.921 -2.971", "Al -1.963 -1.921 -2.971", "Al -3.826 0 1.398", "Al 3.826 0 1.398", "Ti 0 -1.986 3.587", "Ti 0 1.986 3.587", "Al -2.009 0 3.673", "Al 2.009 0 3.673", "Ti 1.927 -3.815 -0.776", "Ti -1.927 -3.815 -0.776", "Ti 1.927 3.815 -0.776", "Ti -1.927 3.815 -0.776"]}, "Cl bound to a vacancy on the Ti site": {"place in the crystal, Å": [0.0, 0.0, 0.0], "nearest atoms, from there": ["Cl 0 0 0.968", "Al -1.921 -1.921 -0.059", "Al 1.921 1.921 -0.059", "Al -1.921 1.921 -0.059", "Al 1.921 -1.921 -0.059", "Al 0 -1.96 -2.122", "Al 1.96 0 -2.122", "Al -1.96 0 -2.122", "Al 0 1.96 -2.122", "Al -2.093 0 2.231", "Al 0 2.093 2.231", "Al 0 -2.093 2.231", "Al 2.093 0 2.231", "Ti 0 -3.86 -0.003", "Ti 0 3.86 -0.003", "Ti 3.86 0 -0.003", "Ti -3.86 0 -0.003", "Al 0 0 -4.204", "Al 0 0 4.295"]}, "Cl on the Al site 2b": {"place in the crystal, Å": [-1.913, -1.913, 0.0], "nearest atoms, from there": ["Cl 0 0 0", "Ti 1.805 -1.805 0", "Ti -1.805 -1.805 0", "Ti 1.805 1.805 0", "Ti -1.805 1.805 0", "Al 0 -1.948 2.273", "Al -1.948 0 2.273", "Al 0 1.948 2.273", "Al 0 -1.948 -2.273", "Al 1.948 0 -2.273", "Al 0 1.948 -2.273", "Al 1.948 0 2.273", "Al -1.948 0 -2.273", "Al 0 -3.807 0", "Al 0 3.807 0", "Al 3.807 0 0", "Al -3.807 0 0", "Ti 0 0 4.296", "Ti 0 0 -4.296"]}, "Cl on the Al site 4d": {"place in the crystal, Å": [-1.913, -3.827, -2.139], "nearest atoms, from there": ["Cl 0 0 0", "Ti 1.857 0 2.09", "Ti -1.857 0 2.09", "Ti 0 1.857 -2.09", "Ti 0 -1.857 -2.09", "Al 2.013 -2.013 0", "Al -2.013 -2.013 0", "Al 2.013 2.013 0", "Al -2.013 2.013 0", "Al 0 -1.996 2.314", "Al -1.996 0 -2.314", "Al 1.996 0 -2.314", "Al 0 1.996 2.314", "Al 0 -3.811 -0.001", "Al 0 3.811 -0.001", "Al 3.811 0 0.001", "Al -3.811 0 0.001", "Al 0 0 4.282", "Al 0 0 -4.282"]}, "Cl on one of Al's sites, near Al on the Ti site": {"place of the site that lost its atom, Å": [0.0, 0.0, 0.0], "nearest atoms, from there": ["Al 0.08 0.08 0", "Al -1.932 1.893 0", "Al 1.893 -1.932 0", "Al 1.963 1.963 0", "Cl -2.044 -2.044 0", "Al 0.011 1.976 2.168", "Al 1.976 0.011 -2.168", "Al 0.011 1.976 -2.168", "Al 1.976 0.011 2.168", "Al -1.947 0.022 2.231", "Al 0.022 -1.947 -2.231", "Al -1.947 0.022 -2.231", "Al 0.022 -1.947 2.231", "Ti -0.12 -3.758 0", "Ti -3.758 -0.12 0", "Ti -0.003 3.822 0", "Ti 3.822 -0.003 0", "Al 0.008 0.008 4.293", "Al 0.008 0.008 -4.293", "Al -3.835 1.914 2.137", "Al -1.928 3.832 2.133", "Al 1.914 -3.835 2.137", "Al -1.928 3.832 -2.133", "Al -3.835 1.914 -2.137", "Al 3.832 -1.928 2.133", "Al 1.914 -3.835 -2.137", "Al 3.832 -1.928 -2.133", "Al -1.927 -3.881 2.268", "Al -3.881 -1.927 2.268", "Al -1.927 -3.881 -2.268", "Al -3.881 -1.927 -2.268", "Ti -3.753 -3.753 0"]}}, "run_times": ["r²SCAN relaxation of the perfect crystal in our DFT code (4 atoms): 9 s on 8 vCPUs (AMD EPYC).", "r²SCAN relaxations from several starts, without symmetry, in our DFT code, 5 runs (64 to 65 atoms): 332 to 731 s each on 16 vCPUs (AMD EPYC 9755, AMD EPYC 9R45, Intel Xeon, Intel Xeon 6975P-C).", "r²SCAN search for lower electronic states in our DFT code, 5 runs (64 to 65 atoms): 205 to 633 s each on 16 vCPUs (AMD EPYC, AMD EPYC 9755, Intel Xeon Platinum 8488C).", "PBEsol stresses of the perfect crystal, for its volume, in our DFT code (4 atoms): 13 s on 8 vCPUs (AMD EPYC).", "PBEsol search for lower electronic states in our DFT code, 5 runs (64 to 65 atoms): 87 to 191 s each on 16 vCPUs (Intel Xeon, Intel Xeon 6975P-C).", "RPBE stresses of the perfect crystal, for its volume, in our DFT code (4 atoms): 13 s on 8 vCPUs (AMD EPYC).", "RPBE search for lower electronic states in our DFT code, 5 runs (64 to 65 atoms): 96 to 337 s each on 16 vCPUs (AMD EPYC, AMD EPYC 9755, Intel Xeon, Intel Xeon 6975P-C).", "r²SCAN relaxation in our DFT code, 5 runs (256 to 257 atoms): 323 to 1,043 s each on 16 vCPUs (Intel Xeon, Intel Xeon Platinum 8259CL).", "r²SCAN residual resistivity in our DFT code, in which at least one calculation stopped for want of memory: 348 s on 16 vCPUs (AMD EPYC).", "r²SCAN residual resistivity in our DFT code (257 atoms): 30 s on one H100.", "PBEsol residual resistivity in our DFT code, 5 runs (256 to 257 atoms): 270 to 578 s each on 16 vCPUs (AMD EPYC, Intel Xeon 6975P-C, Intel Xeon Platinum 8488C).", "RPBE residual resistivity in our DFT code, 5 runs (256 to 257 atoms): 236 to 1,042 s each on 16 vCPUs (AMD EPYC, AMD EPYC 9755, Intel Xeon).", "LAK stresses of the perfect crystal, for its volume, in our DFT code (4 atoms): 37 s on 8 vCPUs (Intel Xeon).", "LAK residual resistivity in our DFT code, 5 runs (256 to 257 atoms): 360 to 1,016 s each on 16 vCPUs (AMD EPYC, AMD EPYC 9755, Intel Xeon).", "r²SCAN residual resistivity in our DFT code, 12 runs (64 to 256 atoms): 48 to 1,772 s each on 16 vCPUs (AMD EPYC, AMD EPYC 9755, Intel Xeon, Intel Xeon 6975P-C).", "r²SCAN single point on the perfect supercell in our DFT code, 2 runs (64 to 256 atoms): 8 to 92 s each on 16 vCPUs (AMD EPYC, Intel Xeon).", "PBEsol single point on the perfect supercell in our DFT code (256 atoms): 26 s on 16 vCPUs (AMD EPYC).", "RPBE single point on the perfect supercell in our DFT code (256 atoms): 81 s on 16 vCPUs (Intel Xeon).", "r²SCAN stresses of the perfect crystal, for its volume, in our DFT code (4 atoms): 23 s on 8 vCPUs (AMD EPYC)."]}